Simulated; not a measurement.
{"formula": "BaCa2Si3O9", "space_group": "P-1", "property": "point defect", "of": {"defect": "Ba vacancy"}, "method": {"name": "r²SCAN supercell at one k-point, searched from several starting structures in PBEsol, corrected for its size, and set against HSE06's band edges", "program": "VASP 6.6.1, with our DFT code for the band edges and the permittivity, and pydefect 0.10.1 for the correction"}, "notes": ["Charges from +2 to −2 were calculated, in a supercell of 90 atoms whose images lie 10.5 Å apart. There, at one mean-value k-point, away from Γ, VASP relaxed 51 defect structures with PBEsol, and then, with r²SCAN, the best at each charge that the defect held. A relaxation stops, often at its first step in the second functional, once it is predicted to gain under 4 meV more in the first or 8 meV in the second, and that gain is counted. One that runs out of steps may have up to 50 meV left. The size correction (after Kumagai and Oba) uses a static permittivity of 8.8 to 12.1 by axis.", "The remaining notes are on the crystal's structure and ground state.", "The gap in r²SCAN is typically 20 to 30% too narrow, by our tests."], "caution": "Some of these results are doubtful; see the notes after them.", "values": {"stable_charges": null, "transition_levels": null, "formation_energy_with_fermi_level_at_valence_band_top_eV": null, "formation_energy_with_fermi_level_in_mid_gap_eV": null}, "structure": {"cell": {"a": 6.693, "b": 6.759, "c": 9.622, "alpha": 88.28, "beta": 69.79, "gamma": 77.73}, "sites": [["Ba", "2i", 0.1691, 0.4515, 0.1514], ["Ca", "2i", 0.2261, 0.9379, 0.8277], ["Ca", "2i", 0.2749, 0.2208, 0.4891], ["Si", "2i", 0.2306, 0.7351, 0.4809], ["Si", "2i", 0.2917, 0.9413, 0.1951], ["Si", "2i", 0.3766, 0.4036, 0.7764], ["O", "2i", 0.0385, 0.6407, 0.5866], ["O", "2i", 0.138, 0.8618, 0.3548], ["O", "2i", 0.1534, 0.0087, 0.0892], ["O", "2i", 0.2275, 0.601, 0.8755], ["O", "2i", 0.2337, 0.2669, 0.7366], ["O", "2i", 0.337, 0.8729, 0.5557], ["O", "2i", 0.4001, 0.1134, 0.2328], ["O", "2i", 0.4252, 0.5454, 0.3722], ["O", "2i", 0.4826, 0.7298, 0.1242]], "relaxed_in": "r²SCAN", "starting_structure": "a measured one from the Crystallography Open Database"}, "ground_state": {"method": "r²SCAN", "program": "our DFT code", "energy_above_hull_meV_per_atom": 0, "magnetic_order": "none"}, "notes_on_the_results": {"notes": ["The band edges are HSE06's, by our DFT code, 6.5 eV apart. Aligned by the mean electrostatic potential, HSE06's valence-band top lies 0.81 eV below r²SCAN's, and its conduction-band bottom 0.24 eV above r²SCAN's, whose gap is 5.47 eV with the supercell's settings. Unless it is said below, a deep level stays put while those edges move, so its depth changes by that edge's shift.", "The defect's levels aren't settled, since at a charge of +2 and +1 a run didn't finish or didn't settle.", "The study goes on without counting those runs of the defect, so none of the numbers below is settled. That leaves no calculated state at a charge of +1, though one there may be stable. It may lie far lower, so any formation energy below may be far too high, and any charge beyond those that were calculated is a guess. As the Fermi level rises through the gap, the defect's charge goes from 0 to −1, then −2. (0/−1) isn't settled: at a charge of 0, a further hole may well be held like the one before it, but this method can't show by how much. (−1/−2) lies 2.19 eV above the valence-band top and 4.33 eV below the conduction-band bottom: its hole traps itself on a single O (one with 2 Ca and 1 Si neighbours). That comes from the closed shell's own orbital, counted from the band edge, which avoids the self-interaction that spreads such a carrier. This level moves with that edge, so HSE06's shift is no part of its depth. It isn't known whether the defect can turn positive.", "At a charge of −2, its 8 nearest O (at first 2.55 to 3.10 Å away) move by 0.1 to 0.3 Å outwards. At a charge of −1 the defect has the trapped hole. 73% of its orbital is on one O, with 21% in all on two more O nearby. The first O's bond to Si, of 1.57 Å, lengthens by 0.08 Å, and its 2 bonds to Ca, of 2.38 to 2.59 Å, lengthen by between 0.15 and 0.27 Å.", "Formation energy, not settled: 0.20 eV with the Fermi level in mid-gap (4.28 eV or less at the valence-band top and −6.31 eV at the conduction-band bottom), under the conditions of growth that favour the defect most, with a chemical potential, counted from the element at 0 K, of −6.17 eV for Ba, in equilibrium with O₂ gas at 1000 K and 1 bar, solid CaSiO₃ from the Materials Project and solid BaSi₂O₅ from the Materials Project. Under the conditions that favour it least, it costs 4.27 eV more. Where the energy is below zero, the defect would form until it had moved the Fermi level.", "At a charge of −1 the defect can capture an electron from the conduction-band bottom, which frees 4.33 eV. Its luminescence isn't settled, since its levels aren't, so these numbers are only for information. The atoms then move, by 3.1 amu^½ Å in mass-weighted distance, and give 1.43 eV to phonons, so the emission peaks at 2.89 eV. Of that relaxation, 0.42 eV is the correction for the cell's size, mostly for the ions' polarisation beyond it. The motion and its forces are only those within the cell. By the forces that set off that motion, the phonons' mean energy is 79 meV, and so the Huang–Rhys factor is 18. That makes the band 0.79 eV wide at half its height in the cold, and 0.83 eV at 300 K. The two states' parabolas cross 1.5 eV up, which is the classical barrier to capture without light. Any error in HSE06's gap passes into these energies.", "At a charge of +2 and 0 at least one starting structure didn't settle, or rearranged the whole cell, and is left out. At a charge of 0 or above, the vacancy's holes can bond the anions around it in many ways. So further starting structures brought those anions together, or moved one towards the empty site. The most promising new structures, if any, were also relaxed in r²SCAN, and count where it finds them clearly lower. A still lower one isn't ruled out.", "These further numbers aren't settled. By r²SCAN's own states, at +2, 0, −1 and −2, without the trapped one, (0/−1) lies 0.67 eV above the valence-band top."], "on_the_method": {"known_error": "This sort of defect wasn't checked systematically, but donors' levels deeper than 0.1 eV were 0.4 eV from measured ones on average, and anion vacancies' 0.6 eV; formation energies were 0.5 eV off for Schottky and Frenkel pairs, nearly all in halides, and a like calculation of neutral oxygen vacancies was 0.8 eV off."}}, "run_times": {"this_property": ["Our DFT code, r²SCAN single point (30 atoms, 24 k-points): 13 s on 4 vCPUs (AMD EPYC).", "Our DFT code, HSE06 single point with band energies (30 atoms, 18 k-points, bands at 3 k-points): 3.0 min on 16 vCPUs (AMD EPYC).", "Our DFT code, r²SCAN single point with band energies (30 atoms, 60 k-points, bands at 4 k-points): 13 s on 16 vCPUs (AMD EPYC).", "Our DFT code, r²SCAN DFPT Γ-point phonons, permittivity and Born charges with their ground state (30 atoms, 24 k-points, further k-points of its own for the field's response): 80 s on 16 vCPUs (AMD EPYC).", "pydefect, finite-size charge corrections, 39 runs: 2 to 4 s each on 4 vCPUs, summing to 93 s.", "Its runs, timed or not, include those on the perfect crystal, and any on an element, but not those behind its hull of competing phases."]}}